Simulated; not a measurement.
{"formula": "CsNiRhF6", "space_group": "P312", "property": "effective masses", "method": {"name": "r²SCAN+U without spin–orbit coupling or phonons, as the bare bands' conductivity masses, averaged over each edge's carriers at 300 K", "program": "The DFT code and BoltzTraP2 26.3.1"}, "notes": ["A carrier's mass is the harmonic mean over directions.", "The distance to the next band is the least at one k-point, among the states within 0.1 eV of the edge.", "A density-of-states mass is that of one band with both spins which would hold as many carriers.", "The moments are held in their order, which a real crystal may have lost at 300 K. Another order, even of nearly the same energy, can halve or double a heavy mass.", "Values are capped at 50 mₑ. A heavier mass is only rough, and the interpolation's noise can make it far too light.", "These masses can depend strongly on the U, and with the same U two codes differed by a quarter in one of our tests. Real carriers in such a crystal may hop as small polarons, which are left out.", "Coordinates of k are in the reciprocal axes of the conventional cell.", "The remaining notes are on the crystal's structure and ground state.", "In our tests on five chlorides and bromides, the gap in r²SCAN with a U was up to 1.5 eV too narrow. We have tested no fluoride, whose gap may be several eV too narrow.", "r²SCAN+U can choose the wrong magnetic order, or give one to a crystal that really has none."], "caution": "Some of these results are doubtful; see the notes after them.", "structure": {"cell": {"a": 5.286, "c": 6.654}, "sites": [["Cs", "1a", 0, 0, 0], ["Ni", "1d", "1/3", "2/3", 0.5], ["Rh", "1f", "2/3", "1/3", 0.5], ["F", "6l", 0.3656, 0.0046, 0.6627]], "relaxed_in": "r²SCAN+U (U = 2.4 eV on Ni)", "starting_structure": "a calculated one from the Alexandria database"}, "values": {"electron_mass_mₑ": 18, "electron_masses_by_direction_mₑ": {"in the ab plane": 14, "along c": 40}, "electron_density_of_states_mass_mₑ": 15, "effective_density_of_conduction_states_at_300_K_per_cm3": 1.5e+21, "conduction_bottom_at": "near k = (0.33, 0.33, 0.08)", "distance_to_the_next_conduction_band_of_its_spin_eV": 0.01, "distance_to_the_conduction_bottom_of_the_other_spin_eV": 0.02, "hole_mass_mₑ": "over 50", "hole_masses_by_direction_mₑ": {"in the ab plane": "over 50", "along c": 47}, "hole_density_of_states_mass_mₑ": 34, "effective_density_of_valence_states_at_300_K_per_cm3": 5.1e+21, "valence_top_at": "M", "distance_to_the_next_valence_band_of_its_spin_eV": 0.0, "distance_to_the_valence_top_of_the_other_spin_eV": 0.01}, "ground_state": {"method": "r²SCAN+U", "program": "dft", "energy_above_hull_meV_per_atom": 42, "magnetic_order": "ferromagnetic", "kind_of_order_is_decided_in_this_method": false}, "notes_on_the_results": {"notes": ["Holes, whose edge lies at M: 62 mₑ in the ab plane and 47.1 along c, with a harmonic mean of 56. Their density-of-states mass, that of one band with both spins which would hold as many carriers as all their valleys do, is 34.4 mₑ. At the edge's own wavevector, the next band of its spin lies 0.05 eV lower. Among the states within 0.1 eV of the edge, that vertical distance falls to zero. The other spin's edge lies about 0.01 eV lower.", "HSE06 puts the valence top near k = (0.64, −0.27, 0.23), so the holes' masses may differ from these.", "The gap of these bands, 2.73 eV, is well under HSE06's, 4.61, but HSE06 can overstate the gaps of such compounds, so either may be the nearer.", "The remaining notes are on the crystal's structure and ground state.", "The crystal lies 42 meV per atom above another structure of this formula, one built by analogy with a form of CsCuRhF₆, in space group Imma.", "The magnetic order is undecided, since the lowest states are too close to rank with confidence."], "on_the_method": {"known_error": "We have no test on magnets or on bands as narrow as its electrons' and holes', whose masses depend strongly on the functional and the U, and whose real carriers often hop as small polarons."}}, "run_times": {"this_property": ["r²SCAN+U single point with band energies, 4 runs (9 atoms, 294 k-points, spin-polarised): from 13 s (bands at 47 k-points) to 37 s (bands at 320 k-points) on 16 vCPUs (Intel Xeon), summing to 1.8 min.", "r²SCAN+U single point with band energies (9 atoms, 294 k-points, bands at 2 k-points, spin-polarised): 37 s on 4 vCPUs (Intel Xeon).", "BoltzTraP2, band interpolation and Boltzmann transport (9 atoms, 10 bands, 62 irreducible k-points): 8 s on 4 vCPUs (Intel Xeon).", "Together these used 32 vCPU-minutes."]}}